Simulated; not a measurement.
{"formula": "Tl4CaU3O12", "space_group": "Im-3m", "property": "refractive index and optical absorption", "method": {"name": "r²SCAN with spin–orbit coupling, by independent particles, with the shift that would give HSE06's gap without the coupling, and without excitons, local fields or phonons", "program": "dft", "known_error": "In our tests it missed 15 measured gaps of compounds of Tl, Pb or Bi by 0.4 eV on average, mostly too low, and eight refractive indices were 4% too high."}, "notes": ["Each transition is smeared by 0.1 eV, which limits how well an onset is placed.", "The remaining notes are on the crystal's structure and ground state.", "Where empty 5f levels set the gap, that in r²SCAN can be far narrower than a hybrid functional's, and we haven't tested it against measurement.", "With spin–orbit coupling a gap in r²SCAN is usually too narrow, so it needn't be nearer the real one than the gap without."], "caution": "Some of these results are doubtful; see the notes after them.", "values": {"refractive_index_at_long_wavelengths": 2.27, "electronic_permittivity": 5.16, "refractive_index_at_589_nm": 2.37, "abbe_number": 16, "onset_of_direct_absorption_at_1_per_μm_eV": 3.17, "onset_above_band_gap_eV": 0.44, "onset_of_direct_absorption_at_10_per_μm_eV": 3.73, "direct_absorption_at_589_nm_per_μm": 0, "efficiency_of_an_ideal_solar_cell_0.5_μm_thick_by_direct_absorption_percent": 2.7}, "structure": {"cell": {"a": 8.67}, "sites": [["Tl", "8c", 0.25, 0.25, 0.25], ["Ca", "2a", 0, 0, 0], ["U", "6b", 0, 0.5, 0.5], ["O", "12d", 0.25, 0, 0.5], ["O", "12e", 0.2751, 0, 0]], "relaxed_in": "r²SCAN", "starting_structure": "a calculated one from the Alexandria database"}, "ground_state": {"method": "r²SCAN", "program": "dft", "energy_above_hull_meV_per_atom": 7, "magnetic_order": "none"}, "notes_on_the_results": {"notes": ["Every transition is moved up by 1.33 eV, which without the coupling would make the least direct gap 3.32 eV, as in HSE06. The coupling narrows r²SCAN's least direct gap by 0.28 eV, to 1.71 eV, which the shift makes 3.04 eV. It narrows r²SCAN's band gap by 0.34 eV, and the same change turns the 3.08 eV in HSE06 into 2.74 eV. The calculated cell is nearly 4 copies of a smaller one, whose bands it folds together, so the least direct gap here may be an indirect gap of that smaller cell.", "Up to 10 eV, the mean ε₂, smoothed by 0.1 eV, has peaks of 5.7 at 6.6 eV, 6.6 at 7.7 eV, 6.2 at 8.7 eV and 6.2 at 9.8 eV.", "Sunlight (AM1.5G) offers 3.6 mA/cm² above the band gap of 2.74 eV, of which a film 500 nm thick on a mirror, with no reflection at its front, absorbs 1.2 by direct transitions. With only the radiative loss of a perfect absorber with that gap, a film's efficiency would be 2.7%.", "Without the coupling, by the same functional and shift, absorption would reach 1 per μm at 3.41 eV, which is 0.33 eV above its band gap of 3.08 eV; the index at 589 nm would be 2.35; the Abbe number would be 17.8; a film's efficiency would be 1.6%.", "With an empty 5f shell, the real absorption can begin far under HSE06's gap. UO₃'s begins about 1 eV under it (Wei et al., Chem. Sci. 16, 6744, 2025), and uranyl salts absorb from 2.5 eV (Skrodzki et al., Sci. Rep. 8, 11629, 2018), though our HSE06 gives UO₂F₂ a gap of 5.0 eV. r²SCAN misplaces the f levels of uranium, so the transitions from or to them are unreliable."]}, "run_times": {"this_property": ["HSE06 single point with band energies (20 atoms, 3×3×3 k-mesh, bands at 3 k-points): 97 s on 16 vCPUs (AMD EPYC).", "r²SCAN+SOC single point with band energies (20 atoms, 3×3×3 k-mesh, with a search for the band edges over many further k-points): 12 s on 16 vCPUs (Intel Xeon).", "r²SCAN+SOC single point with independent-particle optics (20 atoms, 4×4×4 k-mesh, 24×24×24 k-mesh for the optics, 216 empty bands): 89 min on 32 vCPUs (Intel Xeon).", "r²SCAN single point with independent-particle optics (20 atoms, 4×4×4 k-mesh, 24×24×24 k-mesh for the optics, 196 bands): 2.2 min on 16 vCPUs (AMD EPYC).", "r²SCAN single point with independent-particle optics (20 atoms, 4×4×4 k-mesh, 196 bands, k·p interpolation between the k-points): 1.8 min on 4 vCPUs (Intel Xeon).", "Together these used 49 vCPU-hours."]}}